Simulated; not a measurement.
{"fragment": "SiClN(CH3)2", "formula": "SiC2H6NCl", "face": "C54-TiSi₂(111)", "about": "Part of a network of reactions for the thermal atomic layer deposition of TiSi2 on itself. The slab was cut from the crystal at rev-vdW-DF2's lattice (a = 4.805, b = 8.267, c = 8.541 Å), and is 6.9 Å thick, with its lowest 42% of atoms held and Si outermost. In rev-vdW-DF2 it had the lowest surface energy of 26 endings of 9 low-index faces that aren't polar, each in its smallest cell, at chemical potentials midway between those of the film's equilibria with its two neighbouring solids. In rev-vdW-DF2's tests of this slab with Cl, CO and an adatom, a finer k-mesh than the energies' moved an energy of adsorption by up to 0.01 eV (1.1%), a wider cell (where the site was the same) by 0.006 eV (0.5%), and more held layers by 0.04 eV (3.5%), where the percentages are of those energies' mean size. The film is taken to be this form of the crystal, though it may grow in another, or be amorphous.", "method": "Plane-wave PAW DFT. rev-vdW-DF2 made the structures and vibrations, from starts that learned potentials proposed, and r²SCAN+rVV10, optB88-vdW and RPBE are single points on those structures. optB88-vdW is close kin to rev-vdW-DF2, so their agreement shows little, and RPBE has no dispersion, so it binds large fragments too weakly. A star marks what is adsorbed. Each fragment is alone in its cell on a clean face, where a film that grows is crowded and rough. Energies are electronic, with no zero-point energy unless they say so. The slab is Ti24Si48, with its lowest 30 atoms held, in a cell of 1.36 nm² by 25 Å, with a dipole correction. Its k-mesh is 2×2 shifted for structures and 3×3 for energies, which are extrapolated from a Gaussian smearing of 0.2 eV. Each energy had a search for lower electronic states. rev-vdW-DF2's also tested for a magnet, and the other methods have spin only where it found one. Free molecules and solids were relaxed in rev-vdW-DF2 too, in cells and meshes of their own, and each method has one cutoff for them and the slab. Atoms count as bonded within 1.22 times the sum of their covalent radii plus 0.1 Å, and hollows of different stacking aren't told apart. Wavenumbers are with the slab held still, so by the reduced mass the stretch of a bond to one of its atoms is too low, by up to about half where that atom is much the lighter.", "search": "The learned potential PET-MAD relaxed 112 starts, which were made by docking it at random sites. It then tried 96 changes to the lowest. Another learned potential relaxed 144 more starts. DFT relaxed 5 of the proposed structures.", "known_errors": ["Against 9 binding energies of H, O and small molecules on Ru, Rh and Ir, derived from measurements, the mean absolute error was 0.33 eV (29% of the mean size) in rev-vdW-DF2, 0.49 (43%) in r²SCAN+rVV10, 0.33 (29%) in optB88-vdW and 0.29 (25%) in RPBE. In rev-vdW-DF2, all of them were too strong. RPBE's error is mostly that of NH₃ and two alkanes, which it binds too weakly or not at all. In rev-vdW-DF2, 7 differences between them of over 0.2 eV (0.61 on average) were 25% off, and 100% had the right sign. So rev-vdW-DF2 missed our pass mark (0.2 eV and 25%, with differences under 50% off and 85% right in sign). Trends between faces are barely tested. No measured case had a halogen, a precursor or a large ligand, or was on Mo or a compound.", "A random 75 early fragments were searched again, about three times as hard and from another seed. In rev-vdW-DF2 that found a state over 0.1 eV lower (3% of a mean formation energy) in 6 of them, by at most 0.8 eV. The larger ones among them had had about 50 to 65 starts on PET-MAD, where later ones have 112."], "first_starts_that_became_something_else_on_PET-MAD": {"SiN(CH3)2* + Cl*": 2}, "formation_energy_eV": {"reaction": "2 CH4(g) + NH3(g) + SiH4(g) + HCl(g) → SiClN(CH3)2* + 5 H2(g)", "rev-vdW-DF2": -0.2, "r²SCAN+rVV10": 0.06, "optB88-vdW": -0.2, "RPBE": 1.35, "range": "1.55 eV, 343% of their mean size (0.26 eV without RPBE)", "signs": "differ"}, "in_rev-vdW-DF2": {"bonded": "N to 1 Si; Si to 2 Si and 1 Ti", "bonds_to_the_slab_Å": {"N5–Si(s)": [2.06], "Si10–Ti(s)": [2.42], "Si10–Si(s)": [2.5, 2.74]}, "own_bonds_Å": {"C1–N5": 1.49, "N5–C6": 1.48, "N5–Si10": 1.86, "Si10–Cl11": 2.1}, "bader_charge_e": -0.4, "bader_charges_e": {"C1": 0.28, "N5": -1.49, "C6": 0.28, "Si10": 1.1, "Cl11": -0.74}, "work_function_eV": {"clean": 4.68, "with_it": 4.1}, "d_band_centre_of_the_bonded_atoms_when_clean_eV": 1.13, "largest_move_of_a_slab_atom_Å": 0.26, "wavenumbers_cm-1": "53 69 74 126 137 171 187 197 232 260 297 360 431 517 545 874 1012 1070 1100 1141 1210 1382 1408 1422 1430 1441 1449 2919 2927 2992 3001 3007 3008", "poses_and_their_eV_above_it_on_the_structures_mesh": [["N to 1 Si; Si to 2 Si and 1 Ti", 0.0], ["Si to 1 Si and 1 Ti", 0.15], ["N to 1 Si; Si to 2 Si and 1 Ti", 0.17]], "structure_Å": "C1 0.00 0.00 2.94; H2 0.35 1.03 3.13; H3 -0.03 -0.55 3.89; H4 -1.01 0.04 2.52; N5 0.92 -0.67 1.99; C6 2.29 -0.73 2.54; H7 2.96 -1.22 1.82; H8 2.29 -1.29 3.49; H9 2.66 0.29 2.72; Si10 0.18 -2.21 1.25; Cl11 0.08 -3.50 2.90; Si(s) 0.77 0.23 0.15; Ti(s) -0.58 -1.77 -1.01; Si(s) 1.40 -3.32 -0.62"}, "run_times": ["a search for a fragment's poses with the learned potential PET-MAD (83 atoms): 645 s on 16 vCPUs (AMD EPYC).", "relaxations with a learned potential, and not DFT (83 atoms): 43 s on one shared H100.", "rev-vdW-DF2 relaxation of a slab, 6 runs (72 to 83 atoms): 25 to 351 s each on 16 vCPUs (AMD EPYC).", "rev-vdW-DF2 single point on a slab, with a search for lower electronic states, 3 runs (72 to 83 atoms): 14 to 331 s each on 16 vCPUs (AMD EPYC).", "r²SCAN+rVV10 single point on a slab, with a search for lower electronic states, 2 runs (72 to 83 atoms): 85 to 189 s each on 16 vCPUs (AMD EPYC).", "optB88-vdW single point on a slab, with a search for lower electronic states, 2 runs (72 to 83 atoms): 27 to 55 s each on 16 vCPUs (AMD EPYC).", "RPBE single point on a slab, with a search for lower electronic states, 2 runs (72 to 83 atoms): 19 to 41 s each on 16 vCPUs (AMD EPYC).", "rev-vdW-DF2 force constants of an adsorbate by finite differences in the DFT code, 2 runs (83 atoms): 541 to 750 s each on 16 vCPUs (AMD EPYC)."]}